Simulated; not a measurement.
{"formula": "Ag6Au2In", "space_group": "C2/c", "property": "relaxed structure and formation energy", "method": {"name": "r²SCAN", "program": "dft", "known_error": "On alloys and other crystals with few anions or none in our tests, it missed measured formation enthalpies by 0.05 eV per atom and volumes by 1.5% on average. Its competing phases and elements may have used any of our builds. Put on one zero, their energies agreed within 0.13 meV per atom in nine of ten, but about one magnetic run in fifty ended in another state."}, "notes": ["A learned potential took the relaxation's first steps, and DFT finished it. No distortion of lower symmetry was looked for, except any that an order of spins or orbitals brings, so the crystal may be unstable against one.", "The values with spin–orbit coupling rest on a further run, with no atom moved. All the others leave it out.", "The hull is built from a list of measured and predicted phases of these elements, in the same method. Most of those were relaxed by a learned potential and then loosely by DFT, which in a few left the potential's cell as it was.", "In our tests the cohesive energies of 22 transition metals missed by 0.4 eV per atom on average, and a compound carries its elements' errors in proportion.", "The states at the Fermi level are averaged over about 0.1 eV.", "A label such as Ag1 counts that element's sites, in the structure's order.", "The formation energy is relative to fcc Ag, fcc Au and tetragonal In.", "Our list of phases has no other structure of this formula, so none was compared."], "values": {"formation_energy_eV_per_atom": -0.043, "energy_above_hull_meV_per_atom": 49, "cohesive_energy_eV_per_atom": 2.98, "band_gap_eV": 0.0, "states_at_fermi_level_per_eV_per_atom": 0.25, "unenhanced_sommerfeld_coefficient_mJ_per_K2_per_mol_of_atoms": 0.6, "density_g_per_cm3": 11.85, "volume_Å3_per_atom": 17.99, "magnetic_order": "none", "formation_energy_with_spin_orbit_eV_per_atom": -0.042, "band_gap_with_spin_orbit_eV": 0.0, "states_at_fermi_level_with_spin_orbit_per_eV_per_atom": 0.25, "dimensions_of_bonding": 3, "is_polar": false, "nearest_neighbours_Å": {"Ag–Ag": 2.76, "Au–In": 2.81}, "neighbours": {"Ag1": "7 Ag at 2.76 to 3.02 Å, 3 Au (1 at 2.84, 1 at 2.88 and 1 at 2.93 Å) and 1 In at 3.26 Å", "Ag2": "8 Ag at 2.81 to 3.17 Å, 2 In at 2.88 and 2.93 Å and 2 Au at 2.92 and 3.19 Å", "Ag3": "8 Ag at 2.76 to 3.13 Å, 2 Au at 2.82 and 2.88 Å and 1 In at 3.05 Å", "Au": "2 In at 2.81 and 2.85 Å, 7 Ag at 2.82 to 3.19 Å and 2 Au at 3.06 and 3.11 Å", "In": "4 Au (2 at 2.81 and 2 at 2.85 Å) and 8 Ag at 2.88 to 3.26 Å"}, "lowest_mixture_of_other_formulas": [{"formula": "Ag3Au", "space_group": "Pm-3m", "share_of_atoms": 0.533, "formation_energy_eV_per_atom": -0.059, "structure_is_from": "the Materials Project"}, {"formula": "Ag8Au", "space_group": "I4/mmm", "share_of_atoms": 0.3, "formation_energy_eV_per_atom": -0.03, "structure_is_from": "Alexandria"}, {"formula": "AuIn2", "space_group": "Fm-3m", "share_of_atoms": 0.167, "formation_energy_eV_per_atom": -0.312, "structure_is_from": "the Materials Project"}], "energy_above_that_mixture_meV_per_atom": 49}, "structure": {"cell": {"a": 10.668, "b": 9.903, "c": 7.575, "beta": 125.95}, "sites": [["Ag", "8f", 0.0473, 0.1276, 0.4702], ["Ag", "8f", 0.1072, 0.3971, 0.192], ["Ag", "8f", 0.2292, 0.3567, 0.6331], ["Au", "8f", 0.1781, 0.1089, 0.9279], ["In", "4e", 0, 0.6547, 0.25]], "relaxed_in": "r²SCAN", "before_relaxation": {"source": "a calculated one from the Alexandria database", "space_group": "C2/c", "cell": {"a": 10.74, "b": 10.016, "c": 7.684, "beta": 125.98}, "sites": [["Ag", "8f", 0.0498, 0.1272, 0.4704], ["Ag", "8f", 0.1088, 0.3911, 0.1939], ["Ag", "8f", 0.2281, 0.3616, 0.6353], ["Au", "8f", 0.1738, 0.113, 0.9238], ["In", "4e", 0, 0.6462, 0.25]]}}, "notes_on_the_results": {"notes": ["No lower state came from starting with parallel spins."]}, "run_times": {"relaxation_and_ground_state": ["The learned potential PET-MAD, first guess at the structure, which DFT may not use (18 atoms): 14 s on 4 vCPUs (Intel Xeon).", "r²SCAN single point (18 atoms, 32 k-points, spin-polarised): 58 s on 4 vCPUs (Intel Xeon).", "r²SCAN single point, 4 runs (18 atoms): from 5 s (100 k-points, light settings) to 32 s (294 k-points) on 16 vCPUs, summing to 83 s.", "r²SCAN relaxation, 2 runs (18 atoms): 43 s (5×5×5 k-mesh, 6 steps) and 56 s (294 k-points, 4 steps) on 16 vCPUs (Intel Xeon).", "r²SCAN single point with band energies (18 atoms, 150 k-points, bands at 213 k-points): 98 s on 16 vCPUs (Intel Xeon).", "r²SCAN single point with density of states (18 atoms, 60 k-points, 480-point k-mesh for the density of states): 15 s on 16 vCPUs (AMD EPYC).", "r²SCAN+SOC single point with density of states (18 atoms, 60 k-points, 480-point k-mesh for the density of states): 3.0 min on 16 vCPUs (Intel Xeon).", "Together these used 2.2 vCPU-hours."]}}